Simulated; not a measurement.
{"formula": "Cs2CrCl4", "space_group": "I4/mmm", "property": "phonon spectrum", "method": {"name": "harmonic phonons by finite displacements in r²SCAN+U+rVV10", "program": "Our DFT code for the forces and phonopy 4.13 for the interpolation, with our own scripts for the force constants and sums", "known_error": "In our tests of r²SCAN, 11 of 136 crystals with a measured structure had an imaginary mode, and in 7 crystals whose lowest mode was at 20i to 73i cm⁻¹, VASP's lay within 9 cm⁻¹ of it."}, "notes": ["The force constants are from frozen waves at 4 distinct wavevectors, on a superlattice that is at least 10 Å across.", "The electrons are smeared by 0.15 eV, which weakens any anomaly that comes from the Fermi surface.", "The zone's boundary is listed only where a wave doubles the cell.", "r²SCAN can invent an imaginary mode in a magnetic metal: in our test it gave a stable ferromagnet (hcp Co) a large one, in two programs.", "The k-points can move a metal's low modes far: in our tests a denser mesh raised one by half in one metal, and made a large imaginary one real in another.", "The dispersion's lines are in the reciprocal axes of the conventional cell, and run from Γ up to the wave that doubles the primitive cell. A point with * is interpolated, which is least sure for the lowest branches, and can make a real mode imaginary.", "A negative frequency is an imaginary one.", "Wavevectors q are in the reciprocal axes of the conventional cell.", "The remaining notes are on the crystal's structure and ground state.", "A real form can lie above another if it is made at high pressure or temperature. DFT can also misrank two forms, as r²SCAN puts rutile above anatase, and hcp Co above bcc.", "r²SCAN+U+rVV10 can choose the wrong magnetic order, or give one to a crystal that really has none."], "caution": "Some of these results are doubtful; see the notes after them.", "values": {"has_imaginary_modes": null, "most_imaginary_frequency_cm-1": null, "most_imaginary_at": null, "highest_frequency_cm-1": null, "optical_frequencies_at_gamma_cm-1": null, "frequencies_at_zone_boundary_cm-1": null, "dispersion_cm-1": null, "density_of_states": null, "mean_frequency_cm-1": null, "zero_point_energy_meV_per_atom": null, "vibrational_entropy_J_per_K_mol_atoms": null, "isochoric_heat_capacity_J_per_K_mol_atoms": null}, "structure": {"cell": {"a": 5.114, "c": 16.462}, "sites": [["Cs", "4e", 0, 0, 0.3576], ["Cr", "2a", 0, 0, 0], ["Cl", "4c", 0, 0.5, 0], ["Cl", "4e", 0, 0, 0.1474]], "relaxed_in": "r²SCAN+U+rVV10 (U = 1 eV on Cr)", "starting_structure": "a calculated one from the Materials Project"}, "ground_state": {"method": "r²SCAN+U+rVV10", "program": "our DFT code", "energy_above_hull_meV_per_atom": 15, "magnetic_order": "ferromagnetic", "kind_of_order_is_decided_in_this_method": false}, "notes_on_the_results": {"notes": ["The imaginary modes weren't calculated again with more k-points, although too few can make one where the bands are steep.", "There are imaginary modes at 1 of the 4 wavevectors that were calculated. The lowest calculated mode is 937i cm⁻¹ at q = (1/2, 1/2, 0). It has 100% of its kinetic energy on Cl, and moves the atoms mostly perpendicular to c. Cl moves furthest. So the crystal, as calculated, would distort at 0 K. But the noise in the force constants is put at 2.55 eV/Å², far above the usual. With a Hubbard U that can mean that the slightest shifts rearrange the electrons, so that the forces aren't proportional to them. The size of that frequency then means little.", "The sums over the modes don't count as values, since they need every mode to be real. With every imaginary mode, which is 4.8% of all, taken as a real one of the same size, the sums over the zone give a mean frequency of 147 cm⁻¹, a zero-point energy of 27.4 meV per atom, and at 298 K an entropy of 39.7 and a heat capacity of 23.5 J/(K·mol of atoms).", "With a Hubbard U, so large an imaginary mode, beside unusually noisy force constants, probably means that the electrons' calculated state is itself unstable, or nearly so, to an order of charges or orbitals that its cell or symmetry leaves out. It then doesn't show that the real crystal distorts. So none of its frequencies counts as a value.", "It's calculated as a metal, without LO–TO splitting, so if the real crystal has a gap, the top of each band of modes may be too low.", "The forces are those of its calculated ferromagnetic order at 0 K.", "The remaining notes are on the crystal's structure and ground state.", "The crystal lies 15 meV per atom above another structure of this formula, one built by analogy with a form of Rb₂CrCl₄, in space group Cmce.", "The magnetic order is undecided, since the lowest states are too close to rank with confidence.", "The Cr ions lie on a symmetry axis and, by a rough count from the net moment, may have their d level partly filled, and no run started from a Jahn–Teller distortion that alternates from ion to ion. So r²SCAN+U+rVV10 could have missed a gap that needs such a distortion, or an order of the orbitals or charges.", "The crystal comes out as a metal with its U, which suits insulators: a U favours moments, and an order of charges or orbitals that would open a gap can be missed."]}, "run_times": {"this_property": ["Our DFT code, r²SCAN+U+rVV10 single point, 25 runs (spin-polarised): from 15 s (7 atoms, 512 k-points) to 5.9 min (14 atoms, 256 k-points) on 16 vCPUs (AMD EPYC), summing to 37 min.", "phonopy, phonon spectrum and thermal properties from given force constants (7 atoms): 1 s on 4 vCPUs (AMD EPYC).", "phonopy, phonon density of states from given force constants (7 atoms): 1 s on 4 vCPUs (AMD EPYC).", "phonopy, phonon dispersion from given force constants (7 atoms): 1 s on 4 vCPUs (AMD EPYC).", "Together these used 9.8 vCPU-hours."]}}